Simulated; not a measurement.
{"formula": "ScZrIn3", "space_group": "P2_1/c", "property": "orbital make-up of the electronic states", "method": {"name": "r²SCAN, with Löwdin's projections of the states", "program": "our DFT code", "known_error": "In our tests on 61 crystals, our DFT code and VASP agreed within 0.05 eV on a centre and 1 point on a share nine times in ten, but another choice of orbitals often changes a share by 10 to 60% of itself, and typically moves a centre by 0.1 eV, or by 0.3 for an early metal's d and 0.7 for a metal's p."}, "notes": ["Our DFT code projects the states on free atoms' orbitals, made orthogonal by Löwdin's method, and our own script averages over energy, so counts and shares are approximate.", "A shell's centre is the mean energy of the middle 80% of its filled states, over all its element's atoms, and its marks are the means around their 10% and 90% points. Its count includes its share of the bonds, so a formally empty shell has one too.", "Energies are from the Fermi level, and states are counted down to −17 eV. A shell may have gaps between its marks, so its centre is a mean and needn't be a level. Weight in a distant band can pull a mark far out, and the centre too.", "Densities of states are of both spins, and are converged to about 5%, except beside narrow peaks and in dips. Those at the Fermi level are averaged over about 0.1 eV, so beside a steep edge they take in its tail.", "The rest of the states lies in shells that aren't named, such as most elements' outer s, or in no orbital, as between the atoms. Most metals' empty p shells aren't projected on, so their neighbours' counts and shares take in part of that weight.", "The d shell of Sc is wide enough to take in part of the neighbours' states, so its weight in the filled states and at the Fermi level can be too high.", "These states are calculated without spin–orbit coupling, which would split In 5p."], "values": {"filled_shells": {"Sc 3d": {"electrons_per_atom": 1.9, "centre_eV": -1.29, "lower_mark_eV": -4.6, "upper_mark_eV": -0.2}, "Zr 4d": {"electrons_per_atom": 3.2, "centre_eV": -1.42, "lower_mark_eV": -4.6, "upper_mark_eV": -0.2}, "In 5s": {"electrons_per_atom": 1.1, "centre_eV": -5.61, "lower_mark_eV": -8.3, "upper_mark_eV": -2.1}, "In 5p": {"electrons_per_atom": 2.2, "centre_eV": -2.76, "lower_mark_eV": -6.8, "upper_mark_eV": -0.6}}, "states_at_the_fermi_level_per_eV_per_atom": 0.57, "mean_states_per_eV_per_atom_in_ranges_from_the_fermi_level": {"−1.5 to 0 eV": 0.75, "−0.3 to 0 eV": 0.71, "0 to 0.3 eV": 0.48, "0 to 1.5 eV": 0.54}, "shares_at_the_fermi_level_percent": {"Zr 4d": 40, "Sc 3d": 27, "In 5p": 25, "In 5s": 3, "the rest": 4}, "states_at_the_fermi_level_per_eV_per_atom_of_its_element": {"Sc 3d": 0.78, "Zr 4d": 1.14, "In 5s": 0.032, "In 5p": 0.24}}, "structure": {"cell": {"a": 7.714, "b": 6.186, "c": 10.844, "beta": 118.91}, "sites": [["Sc", "4e", 0.1123, 0.1189, 0.1614], ["Zr", "4e", 0.3114, 0.6238, 0.9829], ["In", "4e", 0.091, 0.6232, 0.1593], ["In", "4e", 0.2991, 0.1187, 0.9536], ["In", "4e", 0.4885, 0.6449, 0.7624]], "relaxed_in": "r²SCAN", "starting_structure": "a calculated one from the Alexandria database"}, "ground_state": {"method": "r²SCAN", "program": "our DFT code", "energy_above_hull_meV_per_atom": 57, "magnetic_order": "none"}, "notes_on_the_results": {"notes": ["Within 1.5 eV of the Fermi level the density of states, per eV and atom and averaged over about 0.1 eV, is highest (0.93) at −0.65 eV. It stays above half of that from −2.28 to +0.13 eV, which reaches beyond those 1.5 eV. Within 1.5 eV of the Fermi level it is lowest (0.39) at +0.95 eV."]}, "run_times": {"this_property": ["Our DFT code, r²SCAN single point with density of states (20 atoms, 120 k-points, 693-point k-mesh for the density of states): 2.6 min on 16 vCPUs (Intel Xeon)."]}}